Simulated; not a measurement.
{"subject": "A step of wet etching: the Si–N bond of Si(NHSiH₃)(OH)₂–NHSiH₃, attacked in water by HF with HCl, with 3 further water molecules", "context": "The cluster is a free molecule that stands for one site of silicon nitride, with no lattice to hold it. The etchant is met in HF–HCl cleans. Clusters and etchants are crossed systematically, so this needn't be a workable etch, and one step's rate isn't a film's etch rate.", "cluster_smiles": "O[Si:1](O)(N[SiH3])[NH:2][SiH3]", "etchant_smiles": "[FH:3].Cl", "numbered_atoms": "1 is the centre, 2 leaves it, and 3 or an atom like it attacks. Protons on N, O, S and halogens are free to move, so the names are of the starting forms.", "total_charge": 0, "method": {"search": "A learned potential (OrbMol-v2), with a correction for the solvent that we fitted to DFT, searched at random for the complexes, intermediates and saddles, with protons passing directly or by way of the other molecules. It kept only paths on which the named etchant breaks the named bond, though a water may bind the centre too, and which leave the cluster's other bonds whole. So an attack by another of the molecules, on another bond or on a capping group may be faster. Most of that search ran on a quicker network that we taught to copy the potential, which then refined the lowest. All structures are closed shells, so no path by way of radicals, or of the solid's own electrons and holes, was searched.", "structures_and_vibrations": "B3LYP-D4 in PySCF, in a C-PCM continuum of water with SMD's radii (but at least 2 Å for metals), then converged the lowest candidates, followed each saddle downhill to both its ends by relaxations in short steps, and gave the vibrations, by differences of its forces. Its basis is def2-SVP on H to F, and def2-TZVP on heavier atoms without the main groups' f functions, with diffuse functions on N, chalcogens and halogens. Every structure, vibration and energy here is from DFT or beyond. ", "energies": "Final energies are single points by PySCF, in the def2-TZVPD basis with density fitting, in SMD's continuum of water at 25 °C, with SMD18's radii for Br and I and at least 2 Å for each metal. Elements past Kr have def2's scalar-relativistic core potentials, and there is no other relativity, no spin–orbit coupling and no counterpoise correction. The second continuum is C-PCM, with 1.2 times the van der Waals radii (1.32 Å for H, and at least 2.4 Å for metals) and no surface tensions. The values in a vacuum are on the same structures. There most ions with two or more negative charges don't bind their last electrons, which only the basis holds in. CCSD(T) is a composite estimate of its basis limit in a vacuum, with ωB97M-V's solvation energy added: Hartree–Fock in quadruple zeta, MP2's correlation extrapolated from triple and quadruple zeta (both by PySCF), and Psi4's DLPNO-CCSD(T) less its local MP2 in triple zeta, with its normal cut-offs, but for a tight one on pairs and looser ones on triples. The bases are jun-cc-pV(n+d)Z for H, B to F and Al to Cl, cc-pwCVnZ for the d block, and aug-cc-pwCVnZ less its highest diffuse shell for the heavier p block, with core potentials from Cu on. The d block's outer cores and the heavier p block's d shells are correlated, and other cores are frozen. On 14 small reactions of ours, the local approximation was 0.014 eV (0.6% of their mean size) from canonical CCSD(T) on average, and at most 0.04 eV (3%), and bound every complex a little too weakly.", "charges_and_bond_orders": "Charges, Wiberg's bond orders (both in intrinsic atomic orbitals) and frontier levels are ωB97M-V's in SMD. Atoms are numbered by their lines in that point's own structure, and angles are in degrees.", "free_energies": "A free energy adds to each method's energy the zero-point and thermal terms of a rigid rotor and harmonic oscillator, with Grimme's free-rotor entropy for soft modes, at 1 mol/L. Each state is the lowest arrangement that was found for it, with no symmetry number or entropy of conformers, so values are for one bond. Changes of conformer and of hydrogen bonds, the moves of protons away from an intermediate's centre or within the reactants' and products' complexes, and a metal's uptake of water are all taken to be fast.", "barriers_and_rates": "The barrier is the largest rise in free energy along the path, from the separate reactants, their complex, or any intermediate that is reached before that rise's top. B3LYP-D4, with estimated thermal terms, judges which minima off the path are so reached. But where such a minimum seemed deep enough to raise the barrier, and its way in lay within about 30 kJ/mol of that top, ωB97M-V at 25 °C settles it for all methods. Every method's barrier is along the path that is lowest by ωB97M-V, which needn't be its own lowest. Rates are Eyring's, with no tunnelling or recrossing. The continuum is that of pure water at 25 °C at every temperature, which is a rough stand-in for a hot or concentrated bath, and its own entropy is counted in the energy. Bringing molecules together costs a gas's entropy here, so a barrier from the separate reactants probably grows too fast with temperature, by roughly 15 kJ/mol in 100 K, and these rates give no reliable activation energy."}, "known_errors": "These calculations missed their check against measurements, in every method. On 31 measured rates of molecules in water, ωB97M-V's barriers are 13 kJ/mol (17%) off on average, which is over a hundredfold in rate. It orders 49 of 53 clearly different pairs of molecules' rates rightly, but its differences are about as far off as the measured ones are large. Against 19 etch rates of Si, Ge and their compounds, each taken as one site's barrier, it's 27 kJ/mol (30%) off, and orders only 16 of 21 clear pairs rightly, so it doesn't predict selectivities. Its 22 activation energies are 30 kJ/mol (51%) too low on average. No molecule tested an oxidation, fluoride's attack on Si, or any bond of Si or Ge but Si–O, and nothing tested HfO₂, ZrO₂, a low-k film or any III–V compound but AlN. For Si–N bonds, ωB97M-V's barriers are 38 kJ/mol (40%) too low on average against six etch rates of silicon nitride, and they wrongly make it faster than silica in dilute HF. In our own tests, three new searches in place of the one, with an earlier and less thorough way of following them up, moved 102 barriers by 4 kJ/mol (6%) on average, 13 of them by over 10, and by at most 26. Converging and vibrating the structures again in a triple-zeta basis on every atom moved 21 smaller cases' barriers by 1.2 kJ/mol (1.4%) on average, and by at most 4. The forces leave out the grid's response. Adding it, on a finer grid, moved 34 structures' free energies by 0.3 kJ/mol on average (0.4% of a typical barrier), and by at most 3.", "separate_reactants": {"about": "The zero of every level is the cluster alone at 1 mol/L, and the etchant together with its waters at 1 mol/L, each in the continuum. That leaves out the coming together of Cl⁻, H₃O⁺ and HF from a dilute bath, whose free energy is +45 kJ/mol by ωB97M-V at 1 mol/L, from three waters round each.", "cluster": {"centre": "Si2", "centre's_charge": 1.86, "centre's_neighbours": [{"atoms": "Si2–N6", "group": "NH(Si), which leaves", "length_ang": 1.708, "bond_order": 0.78, "charge": -1.21, "hydrogen_bonds_accepted": 0}, {"atoms": "Si2–O1", "group": "OH", "length_ang": 1.65, "bond_order": 0.75, "charge": -0.91, "hydrogen_bonds_accepted": 0, "angle_from_the_leaving_atom": 104}, {"atoms": "Si2–O3", "group": "OH", "length_ang": 1.652, "bond_order": 0.73, "charge": -0.91, "hydrogen_bonds_accepted": 0, "angle_from_the_leaving_atom": 115}, {"atoms": "Si2–N4", "group": "NH(Si)", "length_ang": 1.708, "bond_order": 0.77, "charge": -1.21, "hydrogen_bonds_accepted": 0, "angle_from_the_leaving_atom": 110}], "highest_filled_eV": -9.76, "lowest_empty_eV": 0.717}, "etchant_with_its_waters": {"molecules": "Cl⁻ + HF + H₃O⁺ + 2 H₂O", "highest_filled_eV": -9.801, "imaginary_modes_counted_as_real_per_cm": ["38i"]}}, "mechanism": "associative: the centre takes a new group, and the bond breaks afterwards", "lowest_path_found": [{"point": "the reactants' complex", "molecules": "Si₃H₁₁N₂O₂⁺ + HF + Cl⁻ + 3 H₂O", "free_energy_at_25_C_kJ_per_mol": {"ωB97M-V": -0.8, "PBE0-D3(BJ)": -3.1, "r²SCAN-D4": 0.7, "LC-ωPBE-D3(BJ)": 1.1, "ωB97M-V in C-PCM": -6.9}, "energy_without_thermal_terms_by_ωB97M-V_kJ_per_mol": -74.5, "centre": "Si2", "centre's_charge": 1.87, "centre's_neighbours": [{"atoms": "Si2–N6", "group": "NH₂(Si), which leaves", "length_ang": 1.841, "bond_order": 0.53, "charge": -0.98, "hydrogen_bonds_accepted": 0}, {"atoms": "Si2–O1", "group": "OH", "length_ang": 1.615, "bond_order": 0.83, "charge": -0.91, "hydrogen_bonds_accepted": 0, "angle_from_the_leaving_atom": 105}, {"atoms": "Si2–O3", "group": "OH", "length_ang": 1.619, "bond_order": 0.8, "charge": -0.91, "hydrogen_bonds_accepted": 0, "angle_from_the_leaving_atom": 106}, {"atoms": "Si2–N4", "group": "NH(Si)", "length_ang": 1.691, "bond_order": 0.82, "charge": -1.2, "hydrogen_bonds_accepted": 0, "angle_from_the_leaving_atom": 107}]}, {"point": "saddle 1", "what": "Between the two ends of its descents, Si2–F8 forms, H23 moves from F8 to O11, H27 moves from O11 to O12 and H29 moves from O12 to O10.", "unstable_mode_per_cm": "165i", "that_mode_mostly_changes": ["Si2–F8", "F8–H23", "O11–H23"], "free_energy_at_25_C_kJ_per_mol": {"ωB97M-V": 22.0, "PBE0-D3(BJ)": 28.4, "r²SCAN-D4": 25.1, "LC-ωPBE-D3(BJ)": 24.8, "ωB97M-V in C-PCM": 20.7}, "energy_without_thermal_terms_by_ωB97M-V_kJ_per_mol": -52.3, "centre": "Si2", "centre's_charge": 1.85, "centre's_neighbours": [{"atoms": "Si2–N6", "group": "NH₂(Si), which leaves", "length_ang": 1.847, "bond_order": 0.55, "charge": -0.95, "hydrogen_bonds_accepted": 0}, {"atoms": "Si2–O1", "group": "OH", "length_ang": 1.632, "bond_order": 0.78, "charge": -0.89, "hydrogen_bonds_accepted": 0, "angle_from_the_leaving_atom": 98}, {"atoms": "Si2–O3", "group": "OH", "length_ang": 1.644, "bond_order": 0.75, "charge": -0.87, "hydrogen_bonds_accepted": 1, "angle_from_the_leaving_atom": 96}, {"atoms": "Si2–N4", "group": "NH(Si)", "length_ang": 1.692, "bond_order": 0.81, "charge": -1.2, "hydrogen_bonds_accepted": 0, "angle_from_the_leaving_atom": 101}, {"atoms": "Si2–F8", "group": "F", "length_ang": 2.426, "bond_order": 0.13, "charge": -0.59, "hydrogen_bonds_accepted": 1, "angle_from_the_leaving_atom": 175}], "other_changing_bonds": [{"atoms": "F8–H23", "length_ang": 1.152, "bond_order": 0.4}, {"atoms": "O11–H23", "length_ang": 1.195, "bond_order": 0.43}, {"atoms": "O11–H27", "length_ang": 1.022, "bond_order": 0.66}, {"atoms": "O12–H27", "length_ang": 1.565, "bond_order": 0.18}]}, {"point": "intermediate 1", "what": "an adduct", "molecules": "Si₃H₁₁N₂O₂F + Cl⁻ + H₃O⁺ + 2 H₂O", "free_energy_at_25_C_kJ_per_mol": {"ωB97M-V": -23.3, "PBE0-D3(BJ)": -18.2, "r²SCAN-D4": -23.3, "LC-ωPBE-D3(BJ)": -18.5, "ωB97M-V in C-PCM": -23.6}, "energy_without_thermal_terms_by_ωB97M-V_kJ_per_mol": -112.3, "centre": "Si2", "centre's_charge": 1.84, "centre's_neighbours": [{"atoms": "Si2–N6", "group": "NH₂(Si), which leaves", "length_ang": 2.02, "bond_order": 0.41, "charge": -0.94, "hydrogen_bonds_accepted": 0}, {"atoms": "Si2–O1", "group": "OH", "length_ang": 1.672, "bond_order": 0.7, "charge": -0.88, "hydrogen_bonds_accepted": 1, "angle_from_the_leaving_atom": 91}, {"atoms": "Si2–O3", "group": "OH", "length_ang": 1.689, "bond_order": 0.66, "charge": -0.87, "hydrogen_bonds_accepted": 1, "angle_from_the_leaving_atom": 85}, {"atoms": "Si2–N4", "group": "NH(Si)", "length_ang": 1.723, "bond_order": 0.78, "charge": -1.18, "hydrogen_bonds_accepted": 0, "angle_from_the_leaving_atom": 90}, {"atoms": "Si2–F8", "group": "F", "length_ang": 1.705, "bond_order": 0.49, "charge": -0.63, "hydrogen_bonds_accepted": 0, "angle_from_the_leaving_atom": 177}]}, {"point": "saddle 2", "what": "Between the two ends of its descents, Si2–N6 breaks.", "unstable_mode_per_cm": "122i", "that_mode_mostly_changes": ["Si2–N6"], "free_energy_at_25_C_kJ_per_mol": {"ωB97M-V": -12.9, "PBE0-D3(BJ)": -5.3, "r²SCAN-D4": -11.6, "LC-ωPBE-D3(BJ)": -2.2, "ωB97M-V in C-PCM": -15.1}, "energy_without_thermal_terms_by_ωB97M-V_kJ_per_mol": -91.1, "centre": "Si2", "centre's_charge": 1.91, "centre's_neighbours": [{"atoms": "Si2–N6", "group": "NH₂(Si), which leaves", "length_ang": 2.64, "bond_order": 0.14, "charge": -1.0, "hydrogen_bonds_accepted": 0}, {"atoms": "Si2–O1", "group": "OH", "length_ang": 1.635, "bond_order": 0.76, "charge": -0.88, "hydrogen_bonds_accepted": 1, "angle_from_the_leaving_atom": 82}, {"atoms": "Si2–O3", "group": "OH", "length_ang": 1.655, "bond_order": 0.7, "charge": -0.86, "hydrogen_bonds_accepted": 1, "angle_from_the_leaving_atom": 79}, {"atoms": "Si2–N4", "group": "NH(Si)", "length_ang": 1.702, "bond_order": 0.81, "charge": -1.19, "hydrogen_bonds_accepted": 0, "angle_from_the_leaving_atom": 82}, {"atoms": "Si2–F8", "group": "F", "length_ang": 1.645, "bond_order": 0.57, "charge": -0.6, "hydrogen_bonds_accepted": 0, "angle_from_the_leaving_atom": 179}]}, {"point": "the products' complex", "molecules": "Si₂H₆NO₂F + SiH₆N⁺ + Cl⁻ + 3 H₂O", "free_energy_at_25_C_kJ_per_mol": {"ωB97M-V": -71.7, "PBE0-D3(BJ)": -68.4, "r²SCAN-D4": -67.9, "LC-ωPBE-D3(BJ)": -64.5, "ωB97M-V in C-PCM": -79.7}, "energy_without_thermal_terms_by_ωB97M-V_kJ_per_mol": -140.8, "centre": "Si2", "centre's_charge": 1.94, "centre's_neighbours": [{"atoms": "Si2–N6", "group": "NH₃(Si), which leaves", "length_ang": 3.735, "bond_order": 0, "charge": -0.8, "hydrogen_bonds_accepted": 0}, {"atoms": "Si2–O1", "group": "OH", "length_ang": 1.627, "bond_order": 0.77, "charge": -0.91, "hydrogen_bonds_accepted": 1}, {"atoms": "Si2–O3", "group": "OH", "length_ang": 1.634, "bond_order": 0.75, "charge": -0.91, "hydrogen_bonds_accepted": 1}, {"atoms": "Si2–N4", "group": "NH(Si)", "length_ang": 1.69, "bond_order": 0.82, "charge": -1.21, "hydrogen_bonds_accepted": 0}, {"atoms": "Si2–F8", "group": "F", "length_ang": 1.62, "bond_order": 0.62, "charge": -0.59, "hydrogen_bonds_accepted": 0}], "imaginary_modes_counted_as_real_per_cm": ["6i"]}], "barrier": {"at_25_C_kJ_per_mol": {"ωB97M-V": 22.8, "PBE0-D3(BJ)": 31.5, "r²SCAN-D4": 25.1, "LC-ωPBE-D3(BJ)": 24.8, "ωB97M-V in C-PCM": 27.6}, "range_over_the_methods_kJ_per_mol": 8.7, "that_range_as_percent_of_ωB97M-V's_barrier": 38, "by_ωB97M-V_it_runs": "from the reactants' complex to saddle 1", "its_parts_by_ωB97M-V_kJ_per_mol": {"energy_in_a_vacuum": 45.3, "the_continuum": -23.0, "zero_point_energy": -2.6, "thermal_enthalpy": -2.0, "minus_T_times_entropy": 5.2}, "the_same_rise_by_the_structures'_B3LYP-D4_kJ_per_mol": 40.3}, "rates": [{"celsius": 25, "barrier_by_ωB97M-V_kJ_per_mol": 22.8, "log10_of_the_rate_per_second_with_1_mol_per_L_of_etchant_with_its_parts_together": {"ωB97M-V": 8.8, "PBE0-D3(BJ)": 7.3, "r²SCAN-D4": 8.4, "LC-ωPBE-D3(BJ)": 8.4, "ωB97M-V in C-PCM": 8.0}}, {"celsius": 80, "barrier_by_ωB97M-V_kJ_per_mol": 33.0, "log10_of_the_rate_per_second_with_1_mol_per_L_of_etchant_with_its_parts_together": {"ωB97M-V": 8.0, "PBE0-D3(BJ)": 7.0, "r²SCAN-D4": 7.5, "LC-ωPBE-D3(BJ)": 7.6, "ωB97M-V in C-PCM": 8.2}}], "net_reaction": {"about": "That bond's reaction with the neutral reagent, between separate molecules in the continuum with no explicit water, each at 1 mol/L but for water, which is pure. Against eight measured equilibria, ωB97M-V's net reactions are 28 kJ/mol (109%) too favourable for the four in which HF replaces a borate's OH, and 6 (47%) off on average for the rest. Against the NBS tables (Wagman et al., J. Phys. Chem. Ref. Data 11, Suppl. 2, 1982), ωB97M-V in SMD hydrates a lone HF 14 kJ/mol (43%) too weakly, and a water 4 kJ/mol (16%) too strongly, which by itself makes the side with HF too high.", "smiles": "F + O[Si](O)(N[SiH3])N[SiH3] >> N[SiH3] + O[Si](O)(F)N[SiH3]", "free_energy_at_25_C_kJ_per_mol": {"ωB97M-V": -71.8, "PBE0-D3(BJ)": -67.1, "r²SCAN-D4": -76.9, "LC-ωPBE-D3(BJ)": -65.3, "CCSD(T)": -71.8, "ωB97M-V in C-PCM": -73.4}, "energy_without_thermal_terms_by_ωB97M-V_kJ_per_mol": -66.3}, "other_saddles_or_held_points": {"about": "These are the structures' own B3LYP-D4 energies, with no thermal terms, above the reactants' complex. None is on the paths above.", "list": [{"between": ["an adduct", "an adduct"], "is_a_saddle": true, "energy_kJ_per_mol": -0.7, "changing_bonds_ang": ["N–H 1.34", "O–H 1.19"]}, {"between": ["intermediate 1", "an adduct"], "is_a_saddle": true, "energy_kJ_per_mol": 1.2, "changing_bonds_ang": ["N–H 1.32", "O–H 1.21"]}, {"between": ["the products' complex", "an adduct"], "is_a_saddle": true, "energy_kJ_per_mol": 2.9, "changing_bonds_ang": ["Si–N 2.44"]}, {"between": ["the reactants' complex", "an adduct"], "is_a_saddle": true, "energy_kJ_per_mol": 44.2, "changing_bonds_ang": ["Si–F 2.35", "F–H 1.19", "O–H 1.16", "O–H 1.02"]}]}, "starts_in_the_search": 9839, "series": ["Si(OH)–NHSiH₃, with OH or NHSiH₃ on the centre, in which what changes is the number of NHSiH₃ groups on the centre", "Si(NHSiH₃)(OH)₂–NHSiH₃ with each etchant"], "structures_ang": {"the separate cluster": ["O 1.106 1.674 -1.715", "Si 0.167 0.816 -0.665", "O -0.962 1.800 0.033", "N 0.983 0.200 0.704", "Si 0.586 0.372 2.384", "N -0.464 -0.460 -1.607", "Si -0.858 -2.058 -1.063", "H 1.444 2.533 -1.421", "H -1.684 2.144 -0.513", "H 1.817 -0.357 0.514", "H -0.804 -0.066 2.664", "H 0.715 1.774 2.861", "H 1.528 -0.479 3.150", "H -0.614 -0.278 -2.601", "H -1.700 -2.701 -2.101", "H 0.344 -2.906 -0.843", "H -1.604 -2.008 0.219"], "the reactants' complex": ["O 0.506 -1.931 -0.055", "Si -0.741 -0.906 -0.117", "O -1.411 -0.472 1.291", "N -1.982 -1.445 -1.131", "Si -3.693 -1.585 -0.817", "N -0.067 0.642 -0.850", "Si -1.225 1.697 -1.791", "F 2.487 0.184 -2.026", "Cl 0.521 0.238 3.559", "O 2.449 -1.368 1.702", "O 1.236 2.124 1.182", "O 3.331 0.695 0.156", "H 1.270 -1.777 0.566", "H -0.839 -0.239 2.071", "H -1.684 -1.849 -2.021", "H -4.001 -2.670 0.149", "H -4.217 -0.314 -0.266", "H -4.346 -1.888 -2.111", "H 0.358 1.225 -0.084", "H -0.542 2.997 -1.949", "H -1.457 1.032 -3.085", "H -2.447 1.810 -0.977", "H 0.754 0.410 -1.450", "H 3.169 -0.104 0.717", "H 2.950 -2.085 2.123", "H 1.938 -0.925 2.424", "H 2.691 1.356 0.518", "H 1.089 3.072 1.321", "H 1.017 1.677 2.036", "H 2.885 0.400 -1.085"], "saddle 1": ["O -2.337 -0.466 1.126", "Si -0.779 -0.121 0.783", "O -0.206 1.320 1.329", "N -0.133 -0.796 -0.627", "Si -0.839 -1.079 -2.184", "N 0.020 -1.163 2.082", "Si -0.641 -2.845 2.364", "F -1.938 1.342 -0.767", "Cl 2.839 -1.644 0.790", "O 2.595 1.495 0.603", "O -0.566 2.826 -1.960", "O 1.886 2.001 -1.967", "H -3.012 -0.016 0.596", "H -0.542 2.117 0.891", "H 0.841 -1.108 -0.525", "H -0.647 0.040 -3.140", "H -2.290 -1.341 -2.045", "H -0.174 -2.277 -2.758", "H 0.045 -0.648 2.974", "H -1.860 -2.692 3.176", "H -0.905 -3.419 1.033", "H 0.416 -3.577 3.087", "H -1.268 2.075 -1.351", "H 1.032 -1.275 1.803", "H 1.706 1.574 1.003", "H 2.787 0.530 0.663", "H 0.402 2.496 -1.949", "H -0.571 3.697 -1.530", "H 2.184 1.785 -1.042", "H 1.955 1.169 -2.459"], "intermediate 1": ["O -0.314 1.567 -0.250", "Si -0.361 0.310 0.851", "O -0.695 -1.222 0.224", "N 0.032 0.551 2.512", "Si -1.089 0.908 3.784", "N 1.565 -0.154 0.457", "Si 2.095 -1.837 0.838", "F -2.010 0.612 1.161", "Cl 2.065 1.552 -2.327", "O -0.330 0.235 -3.538", "O -0.346 -2.004 -2.358", "O -2.145 1.471 -2.246", "H 0.478 1.680 -0.821", "H -0.325 -0.710 -3.099", "H 1.002 0.498 2.816", "H -0.293 1.002 5.036", "H -2.113 -0.151 3.971", "H -1.802 2.198 3.599", "H 1.761 0.048 -0.541", "H 3.562 -1.797 1.038", "H 1.763 -2.690 -0.317", "H 1.429 -2.277 2.078", "H 2.162 0.523 0.948", "H -1.613 -1.502 0.354", "H 0.514 0.691 -3.213", "H -1.110 0.755 -3.097", "H -0.422 -1.756 -1.401", "H 0.499 -2.474 -2.439", "H -1.591 1.619 -1.436", "H -2.369 2.353 -2.582"], "saddle 2": ["O -0.425 1.445 -0.282", "Si -0.701 0.324 0.877", "O -0.771 -1.203 0.244", "N -0.168 0.540 2.478", "Si -1.112 0.988 3.871", "N 1.863 -0.180 0.502", "Si 2.240 -1.867 0.781", "F -2.297 0.639 1.126", "Cl 1.968 1.690 -2.275", "O -0.296 0.258 -3.584", "O -0.375 -1.947 -2.346", "O -2.177 1.529 -2.409", "H 0.416 1.505 -0.793", "H -0.311 -0.671 -3.109", "H 0.821 0.404 2.672", "H -0.175 1.049 5.018", "H -2.178 -0.003 4.168", "H -1.763 2.312 3.704", "H 2.047 0.132 -0.460", "H 3.698 -2.096 0.972", "H 1.796 -2.646 -0.396", "H 1.548 -2.330 2.006", "H 2.369 0.472 1.108", "H -1.408 -1.815 0.647", "H 0.521 0.739 -3.223", "H -1.100 0.783 -3.208", "H -0.490 -1.699 -1.394", "H 0.471 -2.421 -2.386", "H -1.671 1.643 -1.570", "H -2.344 2.426 -2.740"], "the products' complex": ["O 1.315 0.994 -1.294", "Si 1.169 -0.593 -1.619", "O -0.331 -1.187 -1.356", "N 2.279 -1.444 -0.671", "Si 3.574 -0.906 0.359", "N -1.145 -0.410 1.308", "Si -1.151 -1.568 2.704", "F 1.451 -0.793 -3.202", "Cl -2.642 0.344 -2.640", "O -3.501 0.807 0.364", "O 0.800 1.639 1.400", "O -0.437 2.571 -2.490", "H 0.695 1.638 -1.753", "H -1.218 1.970 -2.560", "H 2.127 -2.455 -0.652", "H 3.153 -0.788 1.779", "H 4.680 -1.892 0.288", "H 4.041 0.418 -0.109", "H -0.468 0.384 1.440", "H -1.547 -0.786 3.890", "H 0.224 -2.092 2.807", "H -2.130 -2.619 2.370", "H -0.865 -0.862 0.412", "H -1.101 -0.770 -1.832", "H -2.079 0.026 1.101", "H -4.331 0.332 0.523", "H 0.431 2.532 1.479", "H 1.045 1.547 0.454", "H -0.725 3.291 -1.908", "H -3.312 0.673 -0.595"]}, "run_times": ["search by a learned potential (OrbMol-v2) plus a model of solvation (30 atoms): 896 s on 32 vCPUs (AMD EPYC).", "convergence of saddles, with the descents to their ends, by B3LYP-D4 in C-PCM water, in PySCF, 6 runs (30 atoms): 493 to 662 s each on 16 vCPUs (AMD EPYC).", "relaxation of the lowest candidates by B3LYP-D4 in C-PCM water, in PySCF, 4 runs (30 atoms): 403 to 636 s each on 16 vCPUs (AMD EPYC).", "vibrations by B3LYP-D4 in C-PCM water, in PySCF, 5 runs (30 atoms): 582 to 1,010 s each on 32 vCPUs (AMD EPYC, Intel Xeon).", "def2-TZVPD single points in PySCF, in four functionals in SMD water, and in ωB97M-V also in C-PCM and a vacuum, 6 runs (30 atoms): 488 to 787 s each on 8 vCPUs (AMD EPYC, Intel Xeon).", "search by a learned potential (OrbMol-v2) plus a model of solvation, 3 runs (12 to 17 atoms): 90 to 255 s each on 16 vCPUs (AMD EPYC, Intel Xeon).", "relaxation of the lowest candidates by B3LYP-D4 in C-PCM water, in PySCF (17 atoms): 159 s on 8 vCPUs (Intel Xeon).", "vibrations by B3LYP-D4 in C-PCM water, in PySCF (17 atoms): 153 s on 16 vCPUs (AMD EPYC).", "relaxation of the lowest candidates by B3LYP-D4 in C-PCM water, in PySCF, 4 runs (2 to 13 atoms): 12 to 258 s each on 4 vCPUs (AMD EPYC).", "vibrations by B3LYP-D4 in C-PCM water, in PySCF, 4 runs (2 to 13 atoms): 7 to 370 s each on 4 vCPUs (AMD EPYC).", "search by a learned potential (OrbMol-v2) plus a model of solvation, 2 runs (2 to 7 atoms): 11 to 22 s each on 4 vCPUs (AMD EPYC).", "def2-TZVPD single points in PySCF, in four functionals in SMD water, and in ωB97M-V also in C-PCM and a vacuum, 5 runs (2 to 17 atoms): 11 to 229 s each on 4 vCPUs (AMD EPYC)."]}